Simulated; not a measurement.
{"formula": "Sr4GeP4", "space_group": "P4_2/nmc", "property": "band gap", "method": {"name": "HSE06, without phonons or spin–orbit coupling, but for the values that name the coupling", "program": "dft"}, "caution": "The crystal's structure or ground state is in some doubt; see the notes after the results.", "structure": {"origin_choice": 2, "cell": {"a": 8.714, "c": 6.407}, "sites": [["Sr", "8g", 0.25, 0.0186, 0.5679], ["Ge", "2a", 0.75, 0.25, 0.75], ["P", "8g", 0.25, 0.5235, 0.0468]], "relaxed_in": "r²SCAN+rVV10", "starting_structure": "a calculated one from the Alexandria database"}, "values": {"band_gap_eV": 0.98, "gap_type": "direct", "valence_top_at": "Γ", "conduction_bottom_at": "Γ", "least_direct_gap_eV": 0.98, "band_gap_with_spin_orbit_eV": 0.96}, "ground_state": {"method": "r²SCAN+rVV10", "program": "dft", "energy_above_hull_meV_per_atom": 31, "band_gap_eV": 0.55, "magnetic_order": "none"}, "notes_on_the_results": {"notes": ["The gap with spin–orbit coupling is HSE06's, less the 0.02 eV that the coupling takes from the gap in r²SCAN on this structure.", "The remaining notes are on the crystal's structure and ground state.", "The crystal lies 31 meV per atom above another structure of this formula, one from the Materials Project in space group P-43n."], "on_the_method": {"known_error": "In our tests on 27 semiconductors to which it gave under 1 eV, HSE06 missed the measured gap by 0.2 eV on average."}}, "run_times": {"this_property": ["HSE06 single point with band energies (18 atoms, 45 k-points, bands at 5 k-points): 42 s on 16 vCPUs (AMD EPYC).", "r²SCAN single point, 2 runs (18 atoms): 10 s (24 k-points) and 20 s (72 k-points) on 4 vCPUs (AMD EPYC).", "r²SCAN single point with band energies (18 atoms, 54 k-points, bands at 54 k-points): 12 s on 16 vCPUs (AMD EPYC).", "r²SCAN single point with band energies (18 atoms, 54 k-points, bands at 3 k-points): 17 s on 4 vCPUs (AMD EPYC).", "r²SCAN+SOC single point with band energies (18 atoms, 45 k-points, with a search for the band edges over many further k-points): 24 s on 16 vCPUs (AMD EPYC).", "Together these used 24 vCPU-minutes.", "Of these, the runs added for a study of the band edges with spin–orbit coupling (methods run: r²SCAN, r²SCAN+SOC) used 13 vCPU-minutes.", "A calculation may also rest on runs that weren't added for it."]}}